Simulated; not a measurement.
{"step": "CCCC(CF3)O* → CCCC(CF2)O* + F*", "face": "θ-CuAl₂(101)", "about": "Part of a network of reactions for the thermal atomic layer deposition of CuAl2 on itself. The slab was cut from the crystal at rev-vdW-DF2's lattice (a = 6.044, c = 4.870 Å), and is 6.3 Å thick, with its lowest 42% of atoms held and Al and Cu outermost. In rev-vdW-DF2 its surface energy is 20% above that of the lowest face that was tried, (001), at chemical potentials midway between those of the film's equilibria with its two neighbouring solids. In rev-vdW-DF2's tests of this slab with Cl, CO and an adatom, a finer k-mesh than the energies' moved an energy of adsorption by up to 0.03 eV (2.5%), a wider cell (where the site was the same) by 0.01 eV (1.1%), and more held layers by 0.11 eV (10.4%), where the percentages are of those energies' mean size. By rev-vdW-DF2's static energies this ending would take up more Al even at the film's Al-poor limit, so a lone fragment here binds to a face that would probably be partly covered. The film is taken to be this form of the crystal, though it may grow in another, or be amorphous.", "method": "Plane-wave PAW DFT in our DFT code. rev-vdW-DF2 made the structures and vibrations, from starts that learned potentials proposed, and r²SCAN+rVV10, optB88-vdW and RPBE are single points on those structures. optB88-vdW is close kin to rev-vdW-DF2, so their agreement shows little, and RPBE has no dispersion, so it binds large fragments too weakly. A star marks what is adsorbed. Each fragment is alone in its cell on a clean face, where a film that grows is crowded and rough. Energies are electronic, with no zero-point energy unless they say so. The slab is Al48Cu24, with its lowest 30 atoms held, in a cell of 1.41 nm² by 25 Å, with a dipole correction. Its k-mesh is 2×2 shifted for structures and 3×3 shifted for energies, which are extrapolated from a Gaussian smearing of 0.2 eV. Each energy had a search for lower electronic states. rev-vdW-DF2's also tested for a magnet, and the other methods have spin only where it found one. Wavenumbers are with the slab held still, so by the reduced mass the stretch of a bond to one of its atoms is too low, by up to about half where that atom is much the lighter. Reactants and products are each at their lowest found, and apart, from runs that aren't among those timed here. Atoms count as bonded within 1.22 times the sum of their covalent radii plus 0.1 Å, and hollows of different stacking aren't told apart.", "search": "The learned potential PET-MAD began 18 scans and 40 guesses with the bonds half made, and refined the lowest, which it also tried at 24 other places. Another learned potential climbed from 32 copies of the lowest tops. DFT tried 4 of the lowest paths, and a lower one may exist. Moves between sites and conformers are taken to be faster than the step. One calculator jumped between all these structures, which is the likely cause of any warning on its trajectory's energy.", "known_errors": ["Against 15 barriers of small molecules on Ru, Rh, Ir and NiAl, derived from measurements (three are those of functionals that match molecular beams, one of them RPBE), the mean absolute error was 0.41 eV (46% of the mean size) in rev-vdW-DF2, 0.50 (55%) in r²SCAN+rVV10, 0.35 (39%) in optB88-vdW and 0.16 (18%) in RPBE. On average rev-vdW-DF2 put the 7 from the gas 0.56 eV (77%) too low, the 5 splittings on the surface 0.29 eV (31%) too low and the 3 recombinations 0.28 eV (22%) too high. In rev-vdW-DF2, 29 differences between them of over 0.2 eV (0.87 on average) were 58% off, and 86% had the right sign. So rev-vdW-DF2 missed our pass mark (0.2 eV and 25%, with differences under 50% off and 85% right in sign). RPBE met it. Trends between faces are barely tested. No measured case had a halogen, a precursor or a large ligand, or was on Mo or a silicide.", "A random 162 steps were searched again on PET-MAD alone, about three times as hard and from another seed. In rev-vdW-DF2 its top was over 0.1 eV lower (about 14% of a typical barrier) in 24, and that much higher in 11. Only 10 of the lower ones were converged saddles that lead to the products, and those were at most 0.5 eV lower.", "As a test of the program alone, VASP made r²SCAN+rVV10 single points on the same structures for 1099 steps of smaller fragments without spin. Its barriers differed from our DFT code's by a mean 0.004 eV (0.6% of their mean size), and by at most 0.03."], "outcome": "The top is a saddle that was converged on DFT's forces, with a negative curvature along its mode. DFT relaxations from its two sides gave the structures before and after it. Those could stop at 0.05 eV/Å, so either may be a shelf and no true minimum.", "top_above_the_reactants_eV": {"rev-vdW-DF2": 0.39, "r²SCAN+rVV10": 0.49, "optB88-vdW": 0.36, "RPBE": 0.6, "range": "0.24 eV, 52% of their mean size (0.13 eV without RPBE)"}, "reaction_energy_eV": {"rev-vdW-DF2": -1.07, "r²SCAN+rVV10": -1.07, "optB88-vdW": -1.15, "RPBE": -1.1, "range": "0.08 eV, 7% of their mean size (0.08 eV without RPBE)", "signs": "agree"}, "rates": {"about": "By transition-state theory, at kT/h over the highest in free energy of the top and the two sides, with no tunnelling, diffusion or count of equivalent paths. Where two fragments meet, a constant is per site, and is to be multiplied by both coverages. The adsorbate's atoms vibrate harmonically on a rigid slab, with imaginary modes and those under 50 cm⁻¹ raised to that, which understates the entropy of what is loosely bound.", "°C": [200, 300, 400], "forward": {"rev-vdW-DF2_zero_point_change_to_the_top_eV": -0.06, "rev-vdW-DF2_prefactor_over_the_top_at_300_°C_per_s": "3.4e+12", "log10_rate_constant_per_s": {"rev-vdW-DF2": [9.0, 9.6, 10.1], "r²SCAN+rVV10": [7.9, 8.7, 9.4], "optB88-vdW": [9.3, 9.9, 10.3], "RPBE": [6.8, 7.8, 8.6], "range": [2.5, 2.1, 1.7], "range_without_RPBE": [1.4, 1.2, 0.9]}}, "backward": {"rev-vdW-DF2_zero_point_change_to_the_top_eV": -0.01, "rev-vdW-DF2_prefactor_over_the_top_at_300_°C_per_s": "8.2e+11", "log10_rate_constant_per_s": {"rev-vdW-DF2": [-3.6, -0.8, 1.1], "r²SCAN+rVV10": [-4.6, -1.7, 0.3], "optB88-vdW": [-4.1, -1.3, 0.7], "RPBE": [-6.0, -2.9, -0.7], "range": [2.4, 2.1, 1.8], "range_without_RPBE": [1.0, 0.9, 0.8]}}}, "in_rev-vdW-DF2": {"apart": {"CCCC(CF3)O*": "C to 1 Al and 1 Cu (×2); C to 1 Al; O to 1 Al", "CCCC(CF2)O*": "C to 2 Al and 1 Cu; C to 1 Al; C to 1 Al and 1 Cu; O to 1 Al", "F*": "F to 1 Al"}, "along_the_path": {"before": {"eV_against_the_top_on_the_structures_mesh": -0.39, "parting_C6–F9_Å": 1.37, "bonded": "C to 1 Al and 1 Cu (×2); C to 1 Al; O to 1 Al"}, "top": {"eV_against_the_top_on_the_structures_mesh": 0.0, "parting_C6–F9_Å": 1.61, "bonded": "C to 1 Al and 1 Cu (×2); C to 1 Al; O to 1 Al; F to 1 Al"}, "after": {"eV_against_the_top_on_the_structures_mesh": -1.39, "parting_C6–F9_Å": 4.09, "bonded": "C to 2 Al and 1 Cu; C to 1 Al; C to 1 Al and 1 Cu; O to 1 Al; F to 1 Al"}}, "at_the_top": {"bonds_to_the_slab_Å": {"C1–Al(s)": [1.96], "C1–Cu(s)": [2.13], "C2–Al(s)": [2.4], "C3–Cu(s)": [2.06], "C3–Al(s)": [2.27], "O5–Al(s)": [1.81], "F9–Al(s)": [2.14]}, "own_bonds_Å": {"C1–C2": 1.27, "C2–C3": 1.39, "C3–C4": 1.4, "C4–O5": 1.33, "C4–C6": 1.48, "C6–F7": 1.32, "C6–F8": 1.32, "C6–F9": 1.61}, "bader_charge_e": -2.5, "bader_charges_e": {"C1": -0.67, "C2": -0.42, "C3": -0.38, "C4": 0.67, "O5": -1.31, "C6": 1.55, "F7": -0.62, "F8": -0.62, "F9": -0.69}, "work_function_eV": {"clean": 4.6, "with_it": 4.59}, "d_band_centre_of_the_bonded_atoms_when_clean_eV": -3.3, "largest_move_of_a_slab_atom_Å": 0.95, "wavenumbers_cm-1": "399i 73 74 96 136 150 188 215 234 243 311 356 419 446 468 492 524 608 646 682 793 1069 1191 1228 1258 1419 1817", "structure_Å": "C1 0.00 0.00 1.05; C2 1.16 0.42 1.35; C3 2.49 0.77 1.16; C4 3.55 0.06 1.73; O5 4.81 0.19 1.35; C6 3.32 -1.08 2.65; F7 2.30 -1.00 3.48; F8 4.38 -1.56 3.26; F9 2.88 -2.34 1.74; Cu(s) -0.11 -1.68 -0.26; Al(s) -1.46 0.69 -0.07; Al(s) 1.92 -0.09 -0.87; Cu(s) 2.87 2.24 -0.23; Al(s) 5.16 1.15 -0.15; Al(s) 1.82 -3.20 0.09"}}, "doubts": ["Some of these results are doubtful; see the notes after them."], "notes_on_the_results": {"doubts": ["CCCC(CF3)O* moves an atom of the slab by 0.98 Å, so it doesn't simply lie on the face as that was cut.", "CCCC(CF2)O* moves an atom of the slab by 0.94 Å, so it doesn't simply lie on the face as that was cut.", "The top moves an atom of the slab by 0.95 Å, so it doesn't simply lie on the face as that was cut."]}, "run_times": ["a search for a fragment's poses with the learned potential PET-MAD (81 atoms): 761 s on 16 vCPUs (AMD EPYC).", "a search for a step's saddles with the learned potential PET-MAD (81 atoms): 957 s on 16 vCPUs (Intel Xeon).", "rev-vdW-DF2 search for a saddle and its ends in our DFT code, with the learned potential PET-MAD choosing the steps, 2 runs (81 atoms): 387 to 903 s each on 16 vCPUs (AMD EPYC, Intel Xeon).", "rev-vdW-DF2 relaxation of a slab in our DFT code (72 atoms): 53 s on 16 vCPUs (Intel Xeon).", "rev-vdW-DF2 single point on a slab in our DFT code, with a search for lower electronic states, 3 runs (72 to 81 atoms): 18 to 295 s each on 16 vCPUs (AMD EPYC, Intel Xeon).", "r²SCAN+rVV10 single point on a slab in our DFT code, with a search for lower electronic states, 2 runs (72 to 81 atoms): 253 to 322 s each on 16 vCPUs (Intel Xeon).", "optB88-vdW single point on a slab in our DFT code, with a search for lower electronic states, 2 runs (72 to 81 atoms): 32 to 74 s each on 16 vCPUs (AMD EPYC, Intel Xeon).", "RPBE single point on a slab in our DFT code, with a search for lower electronic states, 2 runs (72 to 81 atoms): 27 to 50 s each on 16 vCPUs (AMD EPYC, Intel Xeon).", "searches for saddles and their ends with a learned potential, and not DFT (81 atoms): 8 s on one shared H100.", "rev-vdW-DF2 force constants of an adsorbate by finite differences in our DFT code, 2 runs (81 atoms): 420 to 432 s each on 16 vCPUs (AMD EPYC)."]}